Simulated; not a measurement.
{"formula": "Cu11Sb3", "space_group": "Amm2", "property": "electric field gradients and quadrupole couplings", "method": {"name": "r²SCAN", "program": "dft", "known_error": "In our tests on 74 crystals, 83 quadrupole couplings of various elements lay typically 10% from the measured ones, and within 25% four times in five, though small ones can be far off."}, "notes": ["The gradients are for atoms at rest. Vzz is the tensor's principal value of largest size. A coupling is the size of eQVzz/h, for the isotope's tabulated quadrupole moment Q (Stone, IAEA, INDC(NDS)-0833, 2021). A site's number counts its element's sites in the structure's order.", "Spin–orbit coupling is left out, which can move the gradients at and beside Sb. In our tests it moved some heavy elements' by next to nothing, and Bi's in Bi₂Se₃ by over half."], "caution": "Some of these results are doubtful; see the notes after them.", "structure": {"cell": {"a": 4.24, "b": 19.103, "c": 4.833}, "sites": [["Cu", "2a", 0, 0, 0], ["Cu", "4d", 0, 0.0738, 0.4439], ["Cu", "4d", 0, 0.2137, 0.4561], ["Cu", "4e", 0.5, 0.0729, 0.1441], ["Cu", "4e", 0.5, 0.1473, 0.594], ["Cu", "4e", 0.5, 0.2206, 0.1479], ["Sb", "2b", 0.5, 0, 0.6304], ["Sb", "4d", 0, 0.1467, 0.955]], "relaxed_in": "r²SCAN", "starting_structure": "a calculated one from the Materials Project"}, "values": {"sites": {"Cu1": {"Vzz_1e21_V_per_m2": 0.91, "asymmetry": 0.23, "Vzz_axis": "along c", "isotope": "63Cu", "quadrupole_coupling_size_MHz": 4.84, "highest_NQR_line_MHz": 2.44}, "Cu2": {"Vzz_1e21_V_per_m2": 2.2, "asymmetry": 0.18, "Vzz_axis": "towards a neighbouring Sb", "isotope": "63Cu", "quadrupole_coupling_size_MHz": 11.7, "highest_NQR_line_MHz": 5.88}, "Cu3": {"Vzz_1e21_V_per_m2": -3.18, "asymmetry": 0.14, "Vzz_axis": "along a", "isotope": "63Cu", "quadrupole_coupling_size_MHz": 16.9, "highest_NQR_line_MHz": 8.47}, "Cu4": {"Vzz_1e21_V_per_m2": 1.7, "asymmetry": 0.04, "Vzz_axis": "at 67° to its shortest bond (to Cu)", "isotope": "63Cu", "quadrupole_coupling_size_MHz": 9.04, "highest_NQR_line_MHz": 4.52}, "Cu5": {"Vzz_1e21_V_per_m2": -1.66, "asymmetry": 0.36, "Vzz_axis": "along its bonds to Cu and Sb", "isotope": "63Cu", "quadrupole_coupling_size_MHz": 8.85, "highest_NQR_line_MHz": 4.52}, "Cu6": {"Vzz_1e21_V_per_m2": -2.99, "asymmetry": 0.1, "Vzz_axis": "towards a neighbouring Cu", "isotope": "63Cu", "quadrupole_coupling_size_MHz": 15.9, "highest_NQR_line_MHz": 7.98}, "Sb1": {"Vzz_1e21_V_per_m2": 6.73, "asymmetry": 0.3, "isotope": "121Sb", "quadrupole_coupling_size_MHz": 88.3, "highest_NQR_line_MHz": 26.1}, "Sb2": {"Vzz_1e21_V_per_m2": 6.93, "asymmetry": 0.67, "isotope": "121Sb", "quadrupole_coupling_size_MHz": 90.9, "highest_NQR_line_MHz": 25.4}}}, "ground_state": {"method": "r²SCAN", "program": "dft", "energy_above_hull_meV_per_atom": 86, "magnetic_order": "none"}, "notes_on_the_results": {"notes": ["By Löwdin's projections, Cu2's d orbitals hold 9.79 electrons, and dxy + dx²−y² − (dxz + dyz)/2 − dz² is +0.01, with z along the axis of Vzz; Cu3's d orbitals hold 9.79 electrons, and dxy + dx²−y² − (dxz + dyz)/2 − dz² is −0.01, with z along the axis of Vzz; Cu6's d orbitals hold 9.80 electrons, and dxy + dx²−y² − (dxz + dyz)/2 − dz² is −0.01, with z along the axis of Vzz. These counts move charge from anions to cations, so they compare only between sites with like neighbours, and to about 0.03 electron. A positive imbalance makes Vzz more positive, but uneven p orbitals, which aren't counted, often outweigh it.", "At Sb1 and Sb2, a coarser mesh of k-points may change the gradient by up to a quarter, or by 0.04 × 10²¹ V/m² where it is small."]}, "run_times": {"this_property": ["r²SCAN single point with electric field gradients, 2 runs (14 atoms): 31 s (448 k-points) and 54 s (1,024 k-points) on 16 vCPUs (AMD EPYC).", "r²SCAN single point (14 atoms, 448 k-points): 36 s on 16 vCPUs (AMD EPYC).", "Together these used 32 vCPU-minutes."]}}